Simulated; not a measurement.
{"formula": "HfMnRuAl", "space_group": "F-43m", "property": "relaxed structure and formation energy", "method": {"name": "r²SCAN", "program": "dft", "known_error": "On magnetic metals in our tests, it missed measured formation enthalpies by 0.08 eV per atom and volumes by 2% on average. Its competing phases and elements may have used any of our builds. Put on one zero, their energies agreed within 0.13 meV per atom in nine of ten, but about one magnetic run in fifty ended in another state."}, "notes": ["A learned potential took the relaxation's first steps, and DFT finished it. No distortion of lower symmetry was looked for, except any that an order of spins or orbitals brings, so the crystal may be unstable against one.", "The values with spin–orbit coupling rest on a further run, with no atom moved and the spins started along c. All the others leave it out.", "The hull is built from a list of measured and predicted phases of these elements, in the same method. Most of those were relaxed by a learned potential and then loosely by DFT, which in a few left the potential's cell as it was.", "In our tests the cohesive energies of 22 transition metals missed by 0.4 eV per atom on average, and a compound carries its elements' errors in proportion.", "The states at the Fermi level are averaged over about 0.1 eV.", "Our list of phases has no other structure of this formula, so none was compared.", "r²SCAN can give a metal moments that are too large, or that the real one lacks, and can choose the wrong order."], "values": {"formation_energy_eV_per_atom": -0.526, "energy_above_hull_meV_per_atom": 69, "cohesive_energy_eV_per_atom": 5.4, "band_gap_eV": 0.0, "states_at_fermi_level_per_eV_per_atom": 0.53, "unenhanced_sommerfeld_coefficient_mJ_per_K2_per_mol_of_atoms": 1.24, "density_g_per_cm3": 9.58, "volume_Å3_per_atom": 15.67, "magnetic_order": "ferromagnetic", "kind_of_order_is_decided_in_this_method": true, "net_moment_μB_per_formula_unit": 3.84, "formation_energy_with_spin_orbit_eV_per_atom": -0.529, "band_gap_with_spin_orbit_eV": 0.0, "states_at_fermi_level_with_spin_orbit_per_eV_per_atom": 0.56, "dimensions_of_bonding": 3, "is_polar": false, "nearest_neighbours_Å": {"Hf–Mn": 2.73, "Hf–Ru": 2.73, "Mn–Al": 2.73}, "neighbours": {"Hf": "4 Mn at 2.73 Å, 4 Ru at 2.73 Å and 6 Al at 3.15 Å", "Mn": "4 Al at 2.73 Å, 4 Hf at 2.73 Å and 6 Ru at 3.15 Å", "Ru": "4 Hf at 2.73 Å, 4 Al at 2.73 Å and 6 Mn at 3.15 Å", "Al": "4 Mn at 2.73 Å, 4 Ru at 2.73 Å and 6 Hf at 3.15 Å"}, "lowest_mixture_of_other_formulas": [{"formula": "MnAl", "space_group": "P4/mmm", "share_of_atoms": 0.5, "formation_energy_eV_per_atom": -0.324, "structure_is_from": "the Materials Project"}, {"formula": "HfRu", "space_group": "Pm-3m", "share_of_atoms": 0.5, "formation_energy_eV_per_atom": -0.864, "structure_is_from": "the Materials Project"}], "energy_above_that_mixture_meV_per_atom": 69}, "structure": {"cell": {"a": 6.305}, "sites": [["Hf", "4a", 0, 0, 0], ["Mn", "4c", 0.25, 0.25, 0.25], ["Ru", "4d", 0.75, 0.75, 0.75], ["Al", "4b", 0.5, 0.5, 0.5]], "relaxed_in": "r²SCAN", "before_relaxation": {"source": "a calculated one from the Open Quantum Materials Database", "space_group": "F-43m", "cell": {"a": 6.213}, "sites": [["Hf", "4a", 0, 0, 0], ["Mn", "4c", 0.25, 0.25, 0.25], ["Ru", "4d", 0.75, 0.75, 0.75], ["Al", "4b", 0.5, 0.5, 0.5]]}}, "notes_on_the_results": {"notes": ["The formation energy is relative to hcp Hf, antiferromagnetic δ-Mn (lower in r²SCAN than its usual form), hcp Ru and fcc Al."]}, "run_times": {"relaxation_and_ground_state": ["The learned potential PET-OMat, first guess at the structure, which DFT may not use (4 atoms): 9 s on 4 vCPUs (AMD EPYC).", "r²SCAN single point, 6 runs (spin-polarised): from 9 s (4 atoms, 6×6×6 k-mesh) to 46 s (8 atoms, 512 k-points, light settings) on 4 vCPUs (Intel Xeon), summing to 2.1 min.", "r²SCAN single point, 5 runs (spin-polarised): from 9 s (16 atoms, 256 k-points, light settings) to 66 s (16 atoms, 864 k-points) on 16 vCPUs, summing to 3.2 min.", "r²SCAN relaxation (4 atoms, 9×9×9 k-mesh, spin-polarised, 5 steps): 21 s on 4 vCPUs (Intel Xeon).", "r²SCAN relaxation, 5 runs (spin-polarised): from 7 s (4 atoms, 15×15×15 k-mesh, 5 steps) to 58 s (16 atoms, 144 k-points, 6 steps) on 16 vCPUs, summing to 2.2 min.", "r²SCAN single point with band energies, 2 runs (4 atoms, 3,456 k-points, spin-polarised): 21 s (bands at 10 k-points) and 58 s (bands at 132 k-points) on 4 vCPUs (Intel Xeon).", "r²SCAN single point with density of states (4 atoms, 13×13×13 k-mesh, spin-polarised): 28 s on 4 vCPUs (Intel Xeon).", "r²SCAN+SOC single point with density of states (4 atoms, 13×13×13 k-mesh): 35 s on 16 vCPUs (Intel Xeon).", "Together these used 1.9 vCPU-hours."]}}